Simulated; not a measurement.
{"formula": "LiCaRhH6", "space_group": "F-43m", "property": "band gap", "method": {"name": "HSE06, without phonons or spin–orbit coupling, but for the values that name the coupling", "program": "dft", "known_error": "In our tests on 13 compounds of Ru, Rh or Os without moments, to which it gave under 2.3 eV, HSE06's gap was always wider than the measured one, by 0.35 eV on average."}, "notes": ["If this gap lies between the filled and the empty d levels of Rh, excitations within that shell can absorb light far below it.", "HSE06's band edges were sought on its k-mesh, at points where the ground state's bands lie at or near their edges, and where its own levels pointed to a narrower gap. So a place that symmetry doesn't fix is usually taken from those bands, and is only rough.", "Coordinates of k are in the reciprocal axes of the conventional cell."], "values": {"band_gap_eV": 4.07, "gap_type": "indirect", "valence_top_at": "near k = (0.47, 0.47, 0)", "conduction_bottom_at": "X", "least_direct_gap_eV": 4.78, "least_direct_gap_at": "X", "band_gap_with_spin_orbit_eV": 4.02}, "structure": {"cell": {"a": 6.978}, "sites": [["Li", "4a", 0, 0, 0], ["Ca", "4b", 0.5, 0.5, 0.5], ["Rh", "4c", 0.25, 0.25, 0.25], ["H", "24g", 0.0138, 0.25, 0.25]], "relaxed_in": "r²SCAN", "starting_structure": "a calculated one, made by putting other elements into a structure from the Materials Project or the Crystallography Open Database and relaxing it with the learned potential PET-OMat"}, "ground_state": {"method": "r²SCAN", "program": "dft", "energy_above_hull_meV_per_atom": 0, "band_gap_eV": 3.39, "magnetic_order": "none"}, "notes_on_the_results": {"notes": ["The gap with spin–orbit coupling is HSE06's, less the 0.05 eV that the coupling takes from the gap in r²SCAN on this structure."]}, "run_times": {"this_property": ["HSE06 single point with band energies (9 atoms, 4×4×4 k-mesh, bands at 1 k-point): 7 s on 16 vCPUs (Intel Xeon).", "r²SCAN+SOC single point with band energies (9 atoms, 5×5×5 k-mesh, with a search for the band edges over many further k-points): 6 s on 16 vCPUs (Intel Xeon).", "Together these used 3.5 vCPU-minutes.", "Of these, the runs added for a study of the band edges with spin–orbit coupling (methods run: r²SCAN+SOC) used 96 vCPU-seconds.", "A calculation may also rest on runs that weren't added for it."]}}